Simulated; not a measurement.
{"formula": "Ca2Mg3In5", "space_group": "Ibam", "property": "orbital make-up of the electronic states", "method": {"name": "r²SCAN, with Löwdin's projections of the states", "program": "our DFT code", "known_error": "In our tests on 61 crystals, our DFT code and VASP agreed within 0.05 eV on a centre and 1 point on a share nine times in ten, but another choice of orbitals often changes a share by 10 to 60% of itself, and typically moves a centre by 0.1 eV, or by 0.3 for an early metal's d and 0.7 for a metal's p."}, "notes": ["Our DFT code projects the states on free atoms' orbitals, made orthogonal by Löwdin's method, and our own script averages over energy, so counts and shares are approximate.", "A shell's centre is the mean energy of the middle 80% of its filled states, over all its element's atoms, and its marks are the means around their 10% and 90% points. Its count includes its share of the bonds, so a formally empty shell has one too.", "Energies are from the Fermi level, and states are counted down to −17 eV. A shell may have gaps between its marks, so its centre is a mean and needn't be a level. Weight in a distant band can pull a mark far out, and the centre too.", "Densities of states are of both spins, and are converged to about 5%, except beside narrow peaks and in dips. Those at the Fermi level are averaged over about 0.1 eV, so beside a steep edge they take in its tail.", "The rest of the states lies in shells that aren't named, such as most elements' outer s, or in no orbital, as between the atoms. Most metals' empty p shells aren't projected on, so their neighbours' counts and shares take in part of that weight.", "The empty d shell of Ca is projected on for the shares, and not for the counts.", "The d shell of Ca is wide enough to take in part of the neighbours' states, so its weight at the Fermi level can be too high.", "These states are calculated without spin–orbit coupling, which would split In 5p."], "values": {"filled_shells": {"In 5s": {"electrons_per_atom": 1.3, "centre_eV": -5.6, "lower_mark_eV": -8.2, "upper_mark_eV": -2.1}, "In 5p": {"electrons_per_atom": 2.9, "centre_eV": -2.32, "lower_mark_eV": -6.0, "upper_mark_eV": -0.5}}, "states_at_the_fermi_level_per_eV_per_atom": 0.27, "mean_states_per_eV_per_atom_in_ranges_from_the_fermi_level": {"−1.5 to 0 eV": 0.47, "−0.3 to 0 eV": 0.31, "0 to 0.3 eV": 0.28, "0 to 1.5 eV": 0.38}, "shares_at_the_fermi_level_percent": {"In 5p": 62, "Ca 3d": 20, "In 5s": 8, "the rest": 11}, "states_at_the_fermi_level_per_eV_per_atom_of_its_element": {"Ca 3d": 0.26, "In 5s": 0.042, "In 5p": 0.33}}, "structure": {"cell": {"a": 12.804, "b": 12.923, "c": 6.423}, "sites": [["Ca", "8j", 0.1264, 0.2472, 0], ["Mg", "4a", 0, 0, 0.25], ["Mg", "8j", 0.1235, 0.6392, 0], ["In", "4b", 0.5, 0, 0.25], ["In", "8f", 0.246, 0, 0.25], ["In", "8j", 0.1223, 0.8523, 0]], "relaxed_in": "r²SCAN", "starting_structure": "a calculated one from the Alexandria database"}, "ground_state": {"method": "r²SCAN", "program": "our DFT code", "energy_above_hull_meV_per_atom": 101, "magnetic_order": "none"}, "notes_on_the_results": {"notes": ["Within 1.5 eV of the Fermi level the density of states, per eV and atom and averaged over about 0.1 eV, is highest (0.58) at +1.25 eV. Within 1.5 eV of the Fermi level it is lowest (0.18) at +0.45 eV."]}, "run_times": {"this_property": ["Our DFT code, r²SCAN single point with density of states, 2 runs (20 atoms, 6×6×6 k-mesh, 12×12×12 k-mesh for the density of states): 3.5 to 4.5 min each on 16 vCPUs (Intel Xeon).", "Of these, the runs added for the analysis of the shells (methods run: r²SCAN) used 56 vCPU-minutes.", "Of these, the runs added for the analysis of the Fermi level (methods run: r²SCAN) used 73 vCPU-minutes.", "A calculation may also rest on runs that weren't added for it."]}}